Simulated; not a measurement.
{"formula": "Sc2IrIn", "space_group": "P4/mmm", "property": "Mössbauer parameters", "of": {"nucleus": "193Ir"}, "method": {"name": "r²SCAN", "program": "dft", "known_error": "These runs use's own PAW data, which differ from the ground state's."}, "notes": ["Spin–orbit coupling is left out, which can move the gradients at and beside Ir and In. In our tests it moved some heavy elements' by next to nothing, and Bi's in Bi₂Se₃ by over half."], "structure": {"cell": {"a": 3.142, "c": 7.928}, "sites": [["Sc", "2g", 0, 0, 0.2107], ["Ir", "1c", 0.5, 0.5, 0], ["In", "1d", 0.5, 0.5, 0.5]], "relaxed_in": "r²SCAN", "starting_structure": "a calculated one, made by putting other elements into a structure from the Materials Project or the Crystallography Open Database and relaxing it with the learned potential PET-OMat"}, "values": {"sites": {"Ir": {"isomer_shift_mm_per_s": 1.43, "quadrupole_splitting_mm_per_s": 1.24, "Vzz_1e21_V_per_m2": 8.05, "asymmetry": 0, "Vzz_axis": "along c"}}}, "ground_state": {"method": "r²SCAN", "program": "dft", "energy_above_hull_meV_per_atom": 9, "magnetic_order": "none"}, "notes_on_the_results": {"notes": ["The parameters are for atoms at rest. Velocities are for the γ ray of 73 keV. The splitting has the sign of eQVzz, for the ground level's tabulated quadrupole moment Q of +751 mb (Stone, IAEA, INDC(NDS)-0833, 2021).", "By Löwdin's projections in the DFT code, Ir's d orbitals hold 8.09 electrons, and dxy + dx²−y² − (dxz + dyz)/2 − dz² is −0.11, with z along the axis of Vzz. These counts move charge from anions to cations, so they compare only between sites with like neighbours, and to about 0.03 electron. A positive imbalance makes Vzz more positive, but uneven p orbitals, which aren't counted, often outweigh it.", "The isomer shift is against Ir metal, from the density at the nucleus by a straight line that is fitted to the measured shifts of 7 sites. So few sites make the known error itself unsure, and five of them are complex ions, which we calculated in salts of our own choice."]}, "run_times": {"this_property": ["r²SCAN single point with electric field gradients (4 atoms, 12,500 k-points): 2.1 min on 4 vCPUs (Intel Xeon).", "r²SCAN single point with electric field gradients on a coarser k-mesh as a check (4 atoms, 4,732 k-points): 26 s on 4 vCPUs (Intel Xeon).", "r²SCAN single point (4 atoms, 2,700 k-points): 19 s on 4 vCPUs (AMD EPYC).", "Together these used 12 vCPU-minutes."]}}